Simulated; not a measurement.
{"formula": "TaVIrPt", "space_group": "Pmmm", "property": "electric field gradients and quadrupole couplings", "method": {"name": "r²SCAN", "program": "dft", "known_error": "These runs use the DFT code's usual PAW data, as the ground state did."}, "notes": ["The gradients are for atoms at rest. Vzz is the tensor's principal value of largest size. A coupling is the size of eQVzz/h, for the isotope's tabulated quadrupole moment Q (Stone, IAEA, INDC(NDS)-0833, 2021).", "Spin–orbit coupling is left out, which can move the gradients at and beside Ta, Ir and Pt. In our tests it moved some heavy elements' by next to nothing, and Bi's in Bi₂Se₃ by over half.", "We haven't compared a gradient at Pt with measurement, so the known error doesn't cover it.", "The gradients are those of the magnetic state, whose order, uneven filling of the orbitals or slight distortion can give a site a gradient or an asymmetry that the structure's symmetry forbids. Where it makes a site's atoms differ, the largest is given. An NQR line leaves out the hyperfine field of that order, which would split it."], "caution": "Some of these results are doubtful; see the notes after them.", "structure": {"cell": {"a": 3.902, "b": 3.88, "c": 3.975}, "sites": [["Ta", "1a", 0, 0, 0], ["V", "1d", 0.5, 0, 0.5], ["Ir", "1f", 0.5, 0.5, 0], ["Pt", "1g", 0, 0.5, 0.5]], "relaxed_in": "r²SCAN", "starting_structure": "a calculated one from the Alexandria database"}, "values": {"sites": {"Ta": {"Vzz_1e21_V_per_m2": 4.86, "asymmetry": 0.76, "isotope": "181Ta", "quadrupole_coupling_size_MHz": 373, "highest_NQR_line_MHz": 75.0}, "V": {"Vzz_1e21_V_per_m2": 0.43, "asymmetry": 0.41, "isotope": "51V", "quadrupole_coupling_size_MHz": 0.544, "highest_NQR_line_MHz": 0.114}, "Ir": {"Vzz_1e21_V_per_m2": -7.77, "asymmetry": 0.04, "Vzz_axis": "along b", "isotope": "191Ir", "quadrupole_coupling_size_MHz": 153, "highest_NQR_line_MHz": 76.7}, "Pt": {"Vzz_1e21_V_per_m2": -5.44, "asymmetry": 0.77}}}, "ground_state": {"method": "r²SCAN", "program": "dft", "energy_above_hull_meV_per_atom": 25, "magnetic_order": "antiferromagnetic"}, "notes_on_the_results": {"notes": ["By Löwdin's projections in the DFT code, Ir's d orbitals hold 7.95 electrons, and dxy + dx²−y² − (dxz + dyz)/2 − dz² is −0.03, with z along the axis of Vzz. These counts move charge from anions to cations, so they compare only between sites with like neighbours, and to about 0.03 electron. A positive imbalance makes Vzz more positive, but uneven p orbitals, which aren't counted, often outweigh it.", "The gradient at Pt is what is left of large parts that cancel.", "The gradient at Ir is less sure than the known error says.", "At Ta, V and Pt, a coarser mesh of k-points may change the gradient by up to a quarter, or by 0.04 × 10²¹ V/m² where it is small.", "The remaining notes are on the crystal's structure and ground state.", "Only some starts reach its moments, and DFT often gives such a metal moments that the real one lacks, so this one's may not be real."]}, "run_times": {"this_property": ["r²SCAN single point with electric field gradients (8 atoms, 3,328 k-points, spin-polarised): 2.1 min on 16 vCPUs (Intel Xeon).", "r²SCAN single point with electric field gradients on a coarser k-mesh as a check (8 atoms, 1,408 k-points, spin-polarised): 1.7 min on 16 vCPUs (Intel Xeon).", "r²SCAN single point (8 atoms, 1,728 k-points, spin-polarised): 91 s on 16 vCPUs (AMD EPYC).", "Together these used 86 vCPU-minutes."]}}